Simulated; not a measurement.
{"formula": "HfZrFeCu", "space_group": "F-43m", "property": "magnetic ordering temperature, exchange couplings and magnons", "method": {"name": "r²SCAN linear response, with a classical Monte Carlo", "program": "The DFT code and UppASD 6.0.2"}, "notes": ["The spins are turned slightly, with all the electrons free to relax, and the energy is mapped on E = −Σ J e·e over pairs of unit vectors, so a positive J favours parallel spins.", "The Curie–Weiss temperature is much rougher than an ordering temperature, and can have the wrong sign where couplings compete.", "A coupling's neighbours are the number of such pairs that an atom of its first site has, on average.", "The values leave out spin–orbit coupling.", "The remaining notes are on the crystal's structure and ground state.", "r²SCAN puts the magnetic metals Cr, Fe and Co too low in energy beside many of their compounds, so one that has been made can seem unstable, most of all where that element is among its competing phases.", "r²SCAN can give a metal moments that are too large, or that the real one lacks, and can choose the wrong order."], "caution": "Some of these results are doubtful; see the notes after them.", "structure": {"cell": {"a": 6.426}, "sites": [["Hf", "4a", 0, 0, 0], ["Zr", "4b", 0.5, 0.5, 0.5], ["Fe", "4c", 0.25, 0.25, 0.25], ["Cu", "4d", 0.75, 0.75, 0.75]], "relaxed_in": "r²SCAN", "starting_structure": "a calculated one from the Alexandria database"}, "values": {"curie_temperature_K": 423, "mean_field_temperature_K": 518, "curie_weiss_temperature_K": 518, "model_keeps_the_order": true, "magnon_bandwidth_meV": 262, "mean_spins_by_hirshfeld_partitioning_μB": {"Fe": 1.51}, "chief_couplings": [{"pair": "Fe–Fe", "distance_Å": 4.54, "neighbours": 12, "J_meV": 7.8}, {"pair": "Fe–Fe", "distance_Å": 6.43, "neighbours": 6, "J_meV": 9.7}, {"pair": "Fe–Fe", "distance_Å": 9.09, "neighbours": 12, "J_meV": -0.5}, {"pair": "Fe–Fe", "distance_Å": 10.16, "neighbours": 24, "J_meV": -0.31}, {"pair": "Fe–Fe", "distance_Å": 12.02, "neighbours": 48, "J_meV": -0.21}]}, "ground_state": {"method": "r²SCAN", "program": "dft", "energy_above_hull_meV_per_atom": 97, "magnetic_order": "ferrimagnetic"}, "notes_on_the_results": {"notes": ["In this calculation it is a metal. The moments on Hf (0.51 μB), Zr (0.54 μB) and Cu (0.15 μB) count as induced, and not as spins. Induced moments are by Hirshfeld's partitioning. The spins of Fe are given the atoms' own moments, by Hirshfeld's partitioning, since the DFT code's figure for the moment that turns with each is much smaller, or of the other sign. The magnons depend on that choice, and are rough.", "All of one atom's couplings add up to: Fe +134 meV. The model fades them out between 12 and 24 Å, and each sum is of the faded ones, though the chief couplings are given whole.", "In the model this order is stable against every small turn, so no spiral, canting or other order lies lower.", "The magnons are from linear spin-wave theory without anisotropy, and the stiffness D of ħω = Dq² is 3130 meV Å². That is an exchange stiffness A of 6.1 pJ/m. The stiffness is for the crystal's own net moment, which is 0.21 times the sum of the model's spins. With the two so far apart, neither stiffness is given as a value. The higher magnons would be broadened by the electrons' spin flips.", "The response is on a k-mesh of 1,331 points, with a smearing of 0.1 eV.", "A metal's distant couplings converge slowly. In our test on 142 metals of up to 16 atoms, by the force theorem, a k-mesh 1.5 times as fine, with the couplings faded out by 36 Å, changed the mean-field temperature by a median 1%. It changed those stiffnesses and magnon speeds that we would give as values by a median 3%, and one in ten by over 14%, and it reversed the order's stability against small turns in 9 of the metals."]}, "run_times": {"this_property": ["r²SCAN single point (4 atoms, 6×6×6 k-mesh, spin-polarised, light settings): 9 s on 4 vCPUs (Intel Xeon).", "r²SCAN single point with exchange couplings (4 atoms, 11×11×11 k-mesh, spin-polarised): 6.7 min on 4 vCPUs (Intel Xeon).", "UppASD, classical Heisenberg Monte Carlo temperature scan with the model's ground state and spin waves (1 spin and 443 couplings per cell, supercells of some thousands of spins): 7.6 min on 2 vCPUs (AMD EPYC).", "Together these used 42 vCPU-minutes."]}}